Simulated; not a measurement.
{"formula": "CaFe4Sb12", "space_group": "Im-3", "property": "the elastic constants, and the bulk, shear and Young's moduli, in HSE06+D3", "method": {"name": "small strains in HSE06, starting from the crystal as relaxed in HSE06+D3", "program": "dft", "run_in": "HSE06+D3", "by_quantity": ["elastic constant C₁₁, elastic constant C₁₂, elastic constant C₁₃, elastic constant C₃₃, elastic constant C₄₄, elastic constant C₆₆, isotropic Poisson's ratio, isotropic shear modulus, isotropic Young's modulus: HSE06+D3; perhaps far from converged in the k-mesh"], "in_general": "The crystal is relaxed in HSE06, with D3 dispersion if its ground state is in HSE06+D3 or has layers, chains or molecules, and strained slightly along each independent direction, in its magnetic order. Each cell's atoms are relaxed on a coarse k-mesh, and r²SCAN's change of stress on a fine one corrects for that, except in magnetic, correlated or nearly gapless insulators. The moduli are Hill's means at 0 K. The DFT code relaxes the crystal and each strained cell's atoms, and gives the stresses. Our own scripts combine them and fit the constants.", "caveats": ["A hybrid's shear constants of a metal may be far from converged on this k-mesh, and any instability may be the mesh's. In one test in PBE0, C₁₁ − C₁₂ ran from −29 to +86 GPa over five meshes.", "Those differ slightly, which adds to the error of any difference between the runs, and can by itself fail a check."]}, "caution": "Some of these results are doubtful; see the notes after them.", "structure": {"cell": {"a": 9.053}, "sites": [["Ca", "2a", 0, 0, 0], ["Fe", "8c", 0.25, 0.25, 0.25], ["Sb", "24g", 0, 0.1579, 0.3385]], "relaxed_in": "HSE06+D3", "starting_structure": "a calculated one from the Materials Project"}, "values": {"bulk_modulus_in_HSE06+D3_in_GPa": 73, "shear_modulus_in_HSE06+D3_in_GPa": 59, "Young's_modulus_in_HSE06+D3_in_GPa": 140}, "notes_on_the_results": {"notes": ["The DFT code strained the relaxed crystal in HSE06+D3. Its largest moment is 1.81 μB. Its stresses are corrected for a coarse k-mesh by runs of r²SCAN+rVV10. r²SCAN has next to no gap there, so that correction is rough. In our tests on six metals, a third fewer k-points along each axis of the coarse mesh moved the bulk modulus by up to 1% and the shear modulus by up to 17%. None of the six had moments, and a magnet's moduli may move more. HSE06 is poor for d metals. In a magnetic alloy or element, HSE06+D3 has several states of the d orbitals, and one of lower symmetry may lie below this one. In our tests in HSE06 one did in four of eight such metals, by 0.04 to 0.21 eV per atom.", "Elastic constants in GPa (atoms relaxed under strains of about 2%): C₁₁ = 188, C₁₂ = 15.2, C₄₄ = 46.2.", "A polycrystal, by Hill's mean: bulk modulus 72.7 GPa, shear modulus 59.5 GPa, Young's modulus 140 GPa, Poisson's ratio 0.18.", "Held at HSE06+D3's lattice and not its own, and with its atoms relaxed, r²SCAN+rVV10 gives a bulk modulus of 88.0 GPa and a shear modulus of 56.5 GPa."], "on_the_method": {"caveats": ["The DFT code strained the relaxed crystal in HSE06+D3. Its largest moment is 1.81 μB. Its stresses are corrected for a coarse k-mesh by runs of r²SCAN+rVV10.", "r²SCAN has next to no gap there, so that correction is rough. In our tests on six metals, a third fewer k-points along each axis of the coarse mesh moved the bulk modulus by up to 1% and the shear modulus by up to 17%.", "None of the six had moments, and a magnet's moduli may move more. HSE06 is poor for d metals. In a magnetic alloy or element, HSE06+D3 has several states of the d orbitals, and one of lower symmetry may lie below this one. In our tests in HSE06 one did in four of eight such metals, by 0.04 to 0.21 eV per atom."]}}, "run_times": {"this_calculation": ["r²SCAN+rVV10 relaxation in a fixed cell for the elastic constants, 2 runs (34 atoms, 6×6×6 k-mesh, spin-polarised): 6.6 min (5 steps) and 2.8 h (7 steps) on 16 vCPUs (AMD EPYC).", "r²SCAN+rVV10 relaxation in a fixed cell for the elastic constants (34 atoms, 6×6×6 k-mesh, spin-polarised, 5 steps): 91 min on 32 vCPUs (Intel Xeon).", "HSE06+D3 relaxation in a fixed cell for the elastic constants, 3 runs (34 atoms, 2×2×2 k-mesh, spin-polarised): from 19 min (3 steps) to 1.9 h (6 steps) on 32 vCPUs, summing to 4.0 h.", "r²SCAN+rVV10 single point for the elastic constants (34 atoms, 2×2×2 k-mesh, spin-polarised): 28 s on 4 vCPUs (AMD EPYC).", "r²SCAN+rVV10 single point for the elastic constants, 2 runs (34 atoms, 2×2×2 k-mesh, spin-polarised): 19 to 34 s each on 16 vCPUs (AMD EPYC).", "r²SCAN+rVV10 single point for the elastic constants, 2 runs (34 atoms, 6×6×6 k-mesh, spin-polarised): 2.2 to 42 min each on 16 vCPUs (AMD EPYC).", "r²SCAN+rVV10 single point for the elastic constants (34 atoms, 6×6×6 k-mesh, spin-polarised): 10 min on 32 vCPUs (Intel Xeon).", "Together these used 239 vCPU-hours."]}}